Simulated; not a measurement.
{"formula": "Co2B", "space_group": "Fddd", "property": "magnetic ground state among collinear orders", "method": {"name": "r²SCAN", "program": "dft", "known_error": "On metals of V to Ni other than oxides and halides in our tests, it told rightly whether a magnet has a net moment or is an antiferromagnet in 82 of 96, made strong magnets' net moments 14% too large on average, and gave moments to 13 of 22 that have no magnetic order. Its competing phases and elements may have used one too. Put on one zero, their energies agreed within 0.13 meV per atom in nine of ten, but about one magnetic run in fifty ended in another state."}, "notes": ["The moments are spins alone, and a site's is that within a sphere whose radius is about 0.4 of its atom's shortest bond.", "A label such as Co1 counts that element's sites, in the structure's order.", "Moments that are too large can reverse the polarisation's sign, as they do in iron.", "r²SCAN puts the magnetic metals Cr, Fe and Co too low in energy beside many of their compounds, so one that has been made can seem unstable, most of all where that element is among its competing phases.", "In our tests r²SCAN made most magnetic metals' net moments too large, a few by over half. A weak moment can be several times too large, and even a large one may not be real."], "caution": "Some of these results are doubtful; see the notes after them.", "values": {"magnetic_order": "ferromagnetic", "kind_of_order_is_decided_in_this_method": true, "net_moment_μB_per_formula_unit": 2.75, "magnetisation_T": 1.24, "site_moments_μB": {"Co1": 1.46, "Co2": 1.47, "B": -0.06}, "spin_polarisation_at_fermi_level_percent": -59, "list_of_orders": [{"order": "parallel spins", "energy_meV_per_magnetic_atom": 0}, {"order": "spins opposed in none of the Co2–Co2 pairs at 2.34 Å, none of the Co1–Co1 pairs at 2.36 Å, none of the Co2–Co2 pairs at 2.38 Å and half of the Co1–Co2 pairs at 2.62 Å", "energy_meV_per_magnetic_atom": 52}, {"order": "spins opposed in none of the Co2–Co2 pairs at 2.34 Å, none of the Co1–Co1 pairs at 2.36 Å, all of the Co2–Co2 pairs at 2.38 Å and all of the Co1–Co2 pairs at 2.62 Å", "energy_meV_per_magnetic_atom": 77}, {"order": "spins opposed in all of the Co2–Co2 pairs at 2.34 Å, none of the Co1–Co1 pairs at 2.36 Å, half of the Co2–Co2 pairs at 2.38 Å and none of the Co1–Co2 pairs at 2.62 Å", "energy_meV_per_magnetic_atom": 117}]}, "measured": ["Measured on Co2B (I4/mcm): net moment 0.54 μB/atom (at a low temperature, by magnetometry, on a single crystal).", "Measured on Co2B (I4/mcm): saturation moment per atom 0.507 μB (printed per 3d atom).", "Measured on Co2B (I4/mcm): saturation moment per atom 0.5222 μB (single crystal, easy-axis spontaneous magnetization from Arrott-Belov plots).", "Measured on Co2B (Al2Cu type, I4/mcm): saturation moment per atom 0.507 μB (bulk magnetic measurements)."], "structure": {"origin_choice": 2, "cell": {"a": 4.073, "b": 7.212, "c": 14.053}, "sites": [["Co", "16f", 0.125, 0.2925, 0.125], ["Co", "16g", 0.125, 0.125, 0.5416], ["B", "16g", 0.125, 0.125, 0.0006]], "relaxed_in": "r²SCAN", "starting_structure": "a calculated one from the Alexandria database"}, "ground_state": {"method": "r²SCAN", "program": "dft", "energy_above_hull_meV_per_atom": 8}, "notes_on_the_results": {"notes": ["By their coarse meshes of k-points, the list's energies can be several meV off.", "The polarisation is averaged over about 0.1 eV, and is negative since it favours the minority spin.", "This is the lowest state found from 14 collinear starts. The list's distances and energies, per Co, are from rougher runs with fewer k-points, on the structure relaxed from parallel spins. With the two compared states relaxed and with the full k-points, the best other state lies 51 meV per Co higher. The list leaves out further states, from +106 up."]}}